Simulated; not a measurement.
{"formula": "Ca3MgAl8", "space_group": "R3m", "property": "optical response and colour of a metal", "method": {"name": "r²SCAN", "program": "dft", "known_error": "In our tests on 21 metals, its reflectance near 633 nm missed the measured one by 4 percentage points in the median, but by 19 to 28 in copper, TiN and AuAl₂, and in an earlier test by 38 in VN."}, "notes": ["The spectrum is that of independent particles, without local fields or spin–orbit coupling. The free electrons' damping isn't calculated, but taken as 0.1 eV. The transitions between bands are smeared by 0.1 eV, and their lifetimes, which would smooth peaks and dips, are left out.", "A reflectance is a flat surface's at normal incidence, and the colour is that of its mirror reflection in daylight. They and ε are means over polarisations. The film is free-standing and has that mean ε, and the sunlight is AM1.5G. The sphere is far smaller than the wavelength, and a value for a range is a mean over photon energy. The dip is the lowest clear local minimum from 390 to 750 nm, and its place is only rough.", "The lowest plasmon is taken as the first energy at which ε₁ rises through zero with an ε₂ under 2, or under 5 if that zero is sharp. The strongest peak of energy loss can lie far higher. Over 8 eV ε₁ often grazes zero, so the plasmon can be many eV wide, and another zero could have counted. Its energy hasn't been tested against measurement."], "structure": {"cell": {"a": 5.591, "c": 27.303}, "sites": [["Ca", "3a", 0, 0, 0], ["Ca", "3a", 0, 0, 0.1259], ["Ca", "3a", 0, 0, 0.5027], ["Mg", "3a", 0, 0, 0.6267], ["Al", "3a", 0, 0, 0.3138], ["Al", "3a", 0, 0, 0.8133], ["Al", "9b", 0.1665, 0.8335, 0.3958], ["Al", "9b", 0.1669, 0.8331, 0.8979]], "relaxed_in": "r²SCAN", "starting_structure": "a calculated one from the Alexandria database"}, "values": {"unscreened_plasma_energy_of_free_electrons_eV": 5.97, "least_unscreened_plasma_energy_over_polarisations_eV": 5.77, "polarisation_of_plasmon_and_onset": "none, as they are those of the mean ε", "lowest_plasmon_eV": 13.49, "interband_onset_eV": null, "reflectance_percent": {"450 nm": 64, "550 nm": 60, "633 nm": 62, "650 nm": 63}, "permittivity_at_633_nm": {"ε1": -8.2, "ε2": 18}, "dip_in_reflectance": {"wavelength_nm": 570, "reflectance_percent": 59}, "interband_ε2": {"0.5 eV": 62, "0.75 eV": 45, "1 eV": 38, "1.25 eV": 26, "1.5 eV": 23, "2 eV": 18, "3 eV": 13, "5 eV": 4.2}, "plasmonic_quality_−ε1/ε2_at_633_nm": 0.46, "colour_CIELAB": {"L*": 82, "a*": 1, "b*": -3, "C*": 3}, "sunlight_absorbed_by_an_opaque_piece_percent": 30, "daylight_through_a_10_nm_film_percent": 21, "width_of_hyperbolic_range_eV": 0.0, "absorption_of_a_small_sphere_in_water_um2_per_um3": {"400 to 700 nm": 14, "700 to 1350 nm": 4.0}, "mean_interband_ε2_from_800_to_2500_nm": 37}, "ground_state": {"method": "r²SCAN", "program": "dft", "energy_above_hull_meV_per_atom": 8, "magnetic_order": "none"}, "notes_on_the_results": {"notes": ["The free electrons' plasma energy is 5.97 eV (6.1 across c and 5.8 along c). With the transitions between bands, the lowest plasmon lies at 13.49 eV, where the mean ε₁ rises through zero and ε₂, with the free electrons' part, is 0.08.", "The mean ε₂ of the transitions between bands is already over 1 at 0.3 eV, the lowest energy that is looked at, so no onset is given. A clear window, in which it stays under 1 just above the plasmon, is looked for only where the plasmon lies under 5 eV.", "The absorption of a small sphere of it in water has no strong, clear peak between 0.5 and 5 eV, but rises to 93 μm² per μm³ by 5 eV. The sphere's plasmon needs ε₁ near −3.5 and a small ε₂."]}, "run_times": {"this_property": ["r²SCAN single point with independent-particle optics (12 atoms, 256 k-points, 86 empty bands): 40 min on 4 vCPUs (AMD EPYC)."]}}